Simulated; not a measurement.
{"film": "ZrAl3", "face": "D0₂₃-ZrAl₃(110)", "precursor": "ZrF4", "co_reactants": ["AlCl3", "H2"], "about": "A calculated cycle of thermal atomic layer deposition (ALD), in growth on one face of the film itself, so it says nothing of nucleation on another material. Its values are calculated, and use a measurement only where they say so. The precursor and the process may never have been tried, and volatility wasn't calculated. * marks an adsorbed species, (g) a gas and (s) a solid. Formulas show which atoms are joined, and no multiple bonds.", "caveat": "In rev-vdW-DF2's tests of this slab with Cl, CO and an adatom, a finer k-mesh than the energies' moved an energy of adsorption by up to 0.03 eV (1.9%), a wider cell (where the site was the same) by 0.01 eV (0.7%), and more held layers by 0.05 eV (3.6%), where the percentages are of those energies' mean size. The film is taken to be this form of the crystal, though it may grow in another, or be amorphous.", "series": ["Thermal ALD on D0₂₃-ZrAl₃(110) with AlCl3 and then H2, in which the metal's precursor changes", "Thermal ALD on D0₂₃-ZrAl₃(110) from ZrF4, in which the co-reactant changes", "Thermal ALD from ZrF4 and AlCl3 and then H2, in which the film or its face changes"], "conditions": "ZrF4 at 10 Pa for 2 s, then AlCl3 at 100 Pa for 10 s, then H2 at 100 Pa for 10 s, each followed by 5 s in vacuum. Single ZrF4 units are in equilibrium with larger molecules, which are taken to land as such units with no barrier. Single AlCl3 units are in equilibrium with larger molecules, which are taken to land as such units with no barrier.", "method": {"slab": "The slab was cut from the crystal at rev-vdW-DF2's lattice (a = 4.007, c = 17.296 Å), and is 8.6 Å thick, with its lowest 57% of atoms held and Al outermost. In rev-vdW-DF2 it had the lowest surface energy of 26 endings of 5 low-index faces that aren't polar, each in its smallest cell, at chemical potentials midway between those of the film's equilibria with its two neighbouring solids.", "dft": "Plane-wave PAW DFT in our DFT code. Each adsorbed fragment and each step was calculated alone on a slab about 11 to 14 Å wide. Learned potentials proposed poses and paths, and rev-vdW-DF2 gave the structures and the adsorbates' harmonic vibrations. r²SCAN+rVV10, optB88-vdW and RPBE are single points on those. optB88-vdW is close kin to rev-vdW-DF2, so their agreement shows little. RPBE has no dispersion, and can leave a molecule unbound on those structures, which acts as a false barrier to its landing, so its kinetics means little for bulky precursors.", "network": "The steps were listed by rule: the loss of each ligand, the scissions of small fragments, chosen transfers of H and of ligands, and the ways to volatile products. A step outside that list may be faster. A metal complex or silane that any of our cycles doses is taken only in the pose in which it lands, even where a step makes it on the face. Some have a form that is lower by 0.2 to about 2 eV, so such a step can be far too slow. The co-reactant by itself runs on all this cycle's steps, which depend on the precursor's ligands, so its own deposit, and whether growth counts as self-limited, can differ greatly between cycles on one face.", "rates": "Harmonic transition-state theory, on the adsorbates' own modes less a saddle's lowest, with those under 50 cm⁻¹ raised to that, and ideal gases with their full entropy. There's no tunnelling, and equivalent paths count once. Diffusion and a molecule's landing in its adsorbed state are assumed to have no barrier. An atom joins or leaves a solid, with no barrier, as a bare adatom. On a flat face a lone one usually lies well above the solid, so the last ligand may leave more easily at a real step or island. A metal atom can also do so with one of the face's O, as at a kink, and in a further run with one halogen. Either can give etching, which may or may not be real. Where DFT's layers of a compound film's own elements, or of Al or Zn, gather into islands, atoms also pass straight between those and the solids, which can speed etching as well as growth, though a step's values are a lone adatom's. Other atoms first have to leave theirs.", "simulation": "Our own mean-field rate equations, with 15 sites a nm² and nothing fitted to measurements, ran from the clean face for up to 100 cycles. Residues can go on building up for thousands, so even a growth that isn't marked as still changing may later fall, or stop. By-products never return, one with a metal, Si or B but no C or H leaves no faster than its vapour pressure in that functional allows (where it isn't also a reactant, and the calculated solids and 100 Pa of O2 can make it up; RPBE's is often many powers of ten above the others', and can give false etching), and the face keeps its structure. In a cycle, residues stay on top and block the face, and a solid that their chemical potentials favour is only noted. The precursor was also run by itself, on the steps that all its cycles on this face share, and once more with its metal's carbides, nitrides, oxides and phosphides free to grow and one atomic layer of the film within reach. Any carbon of its own can also become graphite, with no barrier, in a third such run, and in no other. In those three its own O, and its N except on a nitride, are crowded as its other fragments are. No other solid has a surface of its own, so the model can miss the growth of an oxide that ends a real window. The cycles ended sooner only where they repeated exactly, or were very slow to integrate. Any others are marked as still changing if their deposit varied by over 5% plus 0.005 atoms a nm² in the last 30, unless they swing. A swing's mean can depend on the time steps. The metal and each calculated compound of the film's two elements can grow, with no barrier to nucleation or to mixing, though a bare metal atom reaches a compound only through its pure solid, and one atomic layer of the earlier film can react in each cycle, or in the whole of a reactant's run by itself. Many windows rest on that depth. Bare foreign adatoms that are under 1e-20 a site name no solid, unless the face also holds islands of them, or bare carbon chains.", "crowding": "A fragment's binding weakens as in DFT's layers of it, or of one with the same two or more atoms other than H, and steeply beyond the densest, which a small cell can make too sharp for a large ligand. Any other, and NH3, is raised by the layer's spreading pressure times its van der Waals footprint, and if it's volatile by at most its binding. Any attraction in DFT's layers is left out, unless single atoms gather into islands. A gas with a calculated vapour pressure counts as volatile above 1e-4 Pa, a sharp switch that can itself start or stop the growth. Only this cycle's own layers lend their curves, so another cycle on this face may crowd the same fragment differently. A molecule that may lie on top of the layer takes almost no room, so one that evaporates slowly can pile up past a layer. A metal complex's saddle is raised as its reactants are, and any other by the mean of its two sides. There are no hydrogen bonds between unlike species, so NH3 and H2O are hindered too much. In 5678 of our rev-vdW-DF2 calculations of a fragment or a saddle in a layer of another, made after this rule was chosen, the mean rise was 0.52 eV, and 0.80 eV by this rule, whose mean error was 0.50 eV (77% of the rises' mean size). 40% of those layers were of O, CO, Cl or F, and 75% on pure metals. A full layer can jam, since a step's products need their whole size in it, which can give a false lack of growth. Growth can be very sensitive to those sizes: making one residue 7% smaller cut one cycle's a hundredfold, and giving fragments that differ only in H their own sizes, in place of one, moved some onsets by over 200 K, in several functionals alike. The model also assumes that H crowds only H, that bare metal atoms crowd only each other, that a co-reactant's own O, N, halogen, Si, B, Al or Zn species crowd only each other (but for O beside a halide or oxide precursor), and that all the rest crowd each other. In DFT's layers those groups do crowd each other. The assumption stands in for a real layer's defects and for reactions on top of it, so the groups' amounts can add up to more than a real face holds. One further run has a single group."}, "checks_against_measurements": ["This model missed our pass mark against published processes (70% of each outcome right, and temperatures within 50 K, better than guessing their median and 75% in order). So did an earlier version, whose cases guided its changes. It ran at its own doses, on flat faces, and is fitted to no case, but wasn't built blind to any. Growth counted, self-limited or not, at any temperature that the paper tried, unless one foreign solid stayed favoured. The figures are rev-vdW-DF2's. Its new cases are too few for a pass. Of 6 processes that grew the metal, it grew it in 3, but all of those are just old cases with one more dose. In 6 that grew an oxide or a nitride, it grew no metal, but nothing else either. For 7 precursors, its temperatures of decomposition were a mean 219 K from the published ones (42% of the absolute temperature; +162 K with its sign), or 120 K (23%; +40 K) if their carbon can become graphite, against 85 K for guessing their median. Many of the published ones are only upper bounds, and one is disputed. On the old cases, which are no test of the changes, it grew the metal in 19 of the 24 that did (RPBE in 4, and rev-vdW-DF2 in 2 if every adsorbate crowds every other), and wrongly in 3 of the 11 that didn't. It was off by 78 K (16%; +58 K) in 18 lowest reported temperatures of growth, against 47 K for guessing, and by 267 K (50%; +255 K) in 8 of decomposition, or 126 K (24%; +37 K) with graphite, against 86 K. Temperatures outside 50 to 650 °C count as those ends, and without graphite 9 of the 15 precursors didn't decompose below 650 °C. Most of the processes that grew the metal burn the ligands of Ru, Rh or Ir, and none confirms the model's growth from a chloride, or of a silicide or an aluminide.", "The model also missed our pass mark on published processes for Co, Cu, Ni, Pt, W and four nitrides, with no silicide or aluminide among them. They were listed beforehand, but the model was then changed after runs on closely related cycles, and a few weren't calculated. In rev-vdW-DF2 it grew the metal in 13 of 15 that did (7 if every adsorbate crowds every other, and 4 in RPBE), though two of those were only a Cu precursor's own decomposition. The count stayed at 13 until more of nitrogen's steps were added, which made it 14, but that came after these results had been seen, so the gain is no test. It grew the metal in just 2 of 12 more that had been set aside as poorer tests. It grew a conducting nitride in 2 of 10 that did, and only from 450 °C. Of 28 that gave an oxide, another nitride or nothing, it wrongly grew the conductor in 11 (4 with that crowding), and nothing in 14. With O₂ or O₃ as the only co-reactant, all 12 processes of Co, Cu, Ni and W really gave oxides, but it gave the metal in 7. It was off by a mean 122 K (23% of the absolute temperature; +89 K with its sign) in 11 lowest reported temperatures of growth, most of all on the nitrides, against 79 K for guessing their median. In 11 temperatures of decomposition, many only bounds and none on Cu or Ni, it was off by 264 K (51%; +264 K), or 135 K (26%; +84 K) with graphite, against 66 K. Those figures count as 650 °C the 2 that didn't grow below that, and the 7 that didn't decompose (1 with graphite).", "Against the tabulated enthalpies of 26 whole reactions of 12 precursors (halides, carbonyls and RuO₄), for each molecule of precursor, the mean absolute error was 1.57 eV (47% of the mean size) in rev-vdW-DF2, 1.59 (47%) in r²SCAN+rVV10, 1.94 (57%) in optB88-vdW and 1.76 (52%) in RPBE. Every one was too far uphill in every method, so the methods' spread doesn't show this error. VASP repeated three of them in all but RPBE, and was a further 0.05 to 0.36 eV uphill (2% to 13% of the error). In rev-vdW-DF2, 93 differences between them of over 0.3 eV (5.1 on average) were 15% off, and 95% had the right sign. So rev-vdW-DF2 missed our pass mark (0.5 eV and 15%). For 3 that burn two precursors' ligands, the mean absolute error was 5.53 eV (8.9% of the mean size) in rev-vdW-DF2, 4.46 (7.1%) in r²SCAN+rVV10, 5.67 (9.1%) in optB88-vdW and 4.88 (7.8%) in RPBE. So rev-vdW-DF2 missed our pass mark (the same).", "Against 15 barriers of small molecules on Ru, Rh, Ir and NiAl, derived from measurements (three are those of functionals that match molecular beams, one of them RPBE), the mean absolute error was 0.41 eV (46% of the mean size) in rev-vdW-DF2, 0.50 (55%) in r²SCAN+rVV10, 0.35 (39%) in optB88-vdW and 0.16 (18%) in RPBE. On average rev-vdW-DF2 put the 7 from the gas 0.56 eV (77%) too low, the 5 splittings on the surface 0.29 eV (31%) too low and the 3 recombinations 0.28 eV (22%) too high. In rev-vdW-DF2, 29 differences between them of over 0.2 eV (0.87 on average) were 58% off, and 86% had the right sign. So rev-vdW-DF2 missed our pass mark (0.2 eV and 25%, with differences under 50% off and 85% right in sign). RPBE met it. Trends between faces are barely tested. No measured case had a halogen, a precursor or a large ligand, or was on Mo or a silicide.", "Against 9 binding energies of H, O and small molecules on Ru, Rh and Ir, derived from measurements, the mean absolute error was 0.33 eV (29% of the mean size) in rev-vdW-DF2, 0.49 (43%) in r²SCAN+rVV10, 0.33 (29%) in optB88-vdW and 0.29 (25%) in RPBE. In rev-vdW-DF2, all of them were too strong. RPBE's error is mostly that of NH₃ and two alkanes, which it binds too weakly or not at all. In rev-vdW-DF2, 7 differences between them of over 0.2 eV (0.61 on average) were 25% off, and 100% had the right sign. So rev-vdW-DF2 missed our pass mark (0.2 eV and 25%, with differences under 50% off and 85% right in sign). Trends between faces are barely tested. No measured case had a halogen, a precursor or a large ligand, or was on Mo or a compound."], "this_network": {"fragments": 37, "steps": {"with a saddle": 46, "with no saddle on their lowest proposed path": 2, "with an estimated top": 1, "dropped, since a fragment of theirs falls apart by itself": 2}, "layers": 7}, "how_steps_are_given": "Each functional's list is the reaction energy and the barrier (electronic, in eV), and log10 of the rate constant per second at 200, 300 and 400 °C. All are for the bare face, and count from reactants that lie apart, so crowding changes them. A rate is the constant times each reactant's coverage, and a landing's is for one site at its dose's pressure. The bonds and the prefactor are rev-vdW-DF2's, and the prefactor goes with the electronic barrier at 300 °C. The lists of fastest steps rank only scissions, chosen transfers and desorption, and not additions or most other reverse steps, which may be faster.", "cycle": {"simulation": "rev-vdW-DF2's at 400 °C", "outcome": "etching; a dose converts or removes nearly all of the main solid within reach, so the amounts may depend on that assumed depth", "route": "A closed route for one unit of film, which doesn't run at any useful rate. It's pieced together from the commonest steps in any of that simulation's cycles, with a preference for taking up a co-reactant and for ordinary by-products.", "net": {"reaction": "7/2 [AlCl3]2(g) + ZrF4(g) + 21/2 H2(g) → ZrAl3(s) + 4 AlF(g) + 21 HCl(g)", "electronic energy, and free energy at 200, 300 and 400 °C with each gas at 1 bar, in eV": {"rev-vdW-DF2": [30.06, 22.61, 21.1, 19.62], "r²SCAN+rVV10": [33.17, 25.72, 24.22, 22.74], "optB88-vdW": [31.63, 24.18, 22.67, 21.19], "RPBE": [28.22, 20.76, 19.26, 17.78]}, "agreement": "The functionals agree on the sign at 300 °C, where they differ by up to 4.96 eV, or 23% of its mean size."}, "doses": [{"dose": "ZrF4", "sum": "6 ZrAl3(s) + ZrF4(g) → 7 ZrAl2(s) + 4 AlF(g)", "steps": [{"step": "ZrF4(g) → ZrF4*", "rev-vdW-DF2": [-2.19, 0.0, 3.8, 3.8, 3.7], "r²SCAN+rVV10": [-2.58, 0.0, 3.5, 3.7, 3.7], "optB88-vdW": [-2.27, 0.0, 3.8, 3.8, 3.7], "RPBE": [-1.07, 0.0, 3.8, 3.8, 3.7]}, {"step": "ZrAl3(s) → ZrAl2(s) + Al*", "times": "6", "reaction_energy_eV": {"rev-vdW-DF2": 0.38, "r²SCAN+rVV10": 0.33, "optB88-vdW": 0.37, "RPBE": 0.32}}, {"step": "ZrF4* + Al* → ZrF3* + AlF*", "note": "Its top is the highest of several saddles.", "rev-vdW-DF2": [1.01, 1.27, -0.6, 1.7, 3.4], "r²SCAN+rVV10": [1.02, 1.37, -1.7, 0.9, 2.7], "optB88-vdW": [1.03, 1.26, -0.5, 1.8, 3.5], "RPBE": [0.69, 1.25, -0.4, 1.9, 3.6], "bonds_at_the_saddle": "Zr–F 3.41 Å, F–Al 1.69 Å", "log10_prefactor": 12.9}, {"step": "ZrF3* → ZrF2* + F*", "rev-vdW-DF2": [-0.03, 0.7, 5.7, 7.0, 8.0], "r²SCAN+rVV10": [0.0, 0.81, 4.6, 6.1, 7.2], "optB88-vdW": [0.0, 0.69, 5.8, 7.1, 8.0], "RPBE": [-0.06, 0.63, 6.5, 7.7, 8.5], "bonds_at_the_saddle": "Zr–F 3.90 Å", "log10_prefactor": 13.2}, {"step": "ZrF2* → ZrF* + F*", "rev-vdW-DF2": [0.15, 0.91, 3.3, 5.0, 6.2], "r²SCAN+rVV10": [0.18, 1.05, 1.9, 3.8, 5.2], "optB88-vdW": [0.15, 0.88, 3.7, 5.3, 6.4], "RPBE": [0.12, 0.82, 4.3, 5.8, 6.9], "bonds_at_the_saddle": "Zr–F 3.91 Å", "log10_prefactor": 13.0}, {"step": "ZrF* → Zr* + F*", "rev-vdW-DF2": [0.7, 1.42, -2.9, -0.3, 1.6], "r²SCAN+rVV10": [0.66, 1.47, -3.5, -0.7, 1.2], "optB88-vdW": [0.7, 1.38, -2.5, 0.0, 1.8], "RPBE": [0.84, 1.51, -3.9, -1.1, 0.9], "bonds_at_the_saddle": "Zr–F 4.03 Å", "log10_prefactor": 12.2}, {"step": "Al* + F* → AlF*", "times": "3", "rev-vdW-DF2": [0.29, 0.55, 7.1, 8.1, 8.8], "r²SCAN+rVV10": [0.26, 0.7, 5.6, 6.8, 7.8], "optB88-vdW": [0.28, 0.52, 7.5, 8.4, 9.1], "RPBE": [0.17, 0.51, 7.6, 8.5, 9.2], "bonds_at_the_saddle": "Al–F 2.50 Å", "log10_prefactor": 13.0}, {"step": "AlF* → AlF(g)", "times": "4", "rev-vdW-DF2": [1.65, 1.65, -1.4, 1.5, 3.5], "r²SCAN+rVV10": [2.15, 2.15, -6.7, -2.9, -0.2], "optB88-vdW": [1.55, 1.55, -0.3, 2.4, 4.3], "RPBE": [1.51, 1.51, 0.1, 2.8, 4.6], "log10_prefactor": 16.0}, {"step": "Zr* → Zr(s)", "reaction_energy_eV": {"rev-vdW-DF2": -0.55, "r²SCAN+rVV10": -0.43, "optB88-vdW": -0.56, "RPBE": -0.34}}, {"step": "5/4 Zr(s) + Al* → 1/4 Zr5Al4(s)", "times": "4/5", "reaction_energy_eV": {"rev-vdW-DF2": -0.97, "r²SCAN+rVV10": -1.1, "optB88-vdW": -0.95, "RPBE": -0.94}}, {"step": "1/6 Zr5Al4(s) + Al* → 5/6 ZrAl2(s)", "times": "6/5", "reaction_energy_eV": {"rev-vdW-DF2": -0.73, "r²SCAN+rVV10": -0.9, "optB88-vdW": -0.7, "RPBE": -0.71}}]}, {"dose": "AlCl3", "sum": "7 ZrAl2(s) + 7/2 [AlCl3]2(g) → 7 ZrAl3(s) + 21 Cl*", "steps": [{"step": "[AlCl3]2(g) → 2 AlCl3*", "times": "7/2", "rev-vdW-DF2": [-3.17, 0.0, 4.6, 3.9, 2.5], "r²SCAN+rVV10": [-3.18, 0.0, 4.7, 4.5, 3.7], "optB88-vdW": [-3.1, 0.0, 4.7, 4.1, 2.8], "RPBE": [-1.85, 0.0, 2.6, 1.1, 0.0]}, {"step": "AlCl3* → AlCl2* + Cl*", "times": "7", "rev-vdW-DF2": [-0.02, 0.14, 11.3, 11.6, 11.8], "r²SCAN+rVV10": [0.03, 0.19, 10.8, 11.2, 11.4], "optB88-vdW": [0.02, 0.16, 11.1, 11.4, 11.6], "RPBE": [-0.08, 0.15, 11.2, 11.5, 11.7], "bonds_at_the_saddle": "Al–Cl 2.97 Å", "log10_prefactor": 12.8}, {"step": "AlCl2* → AlCl* + Cl*", "times": "7", "rev-vdW-DF2": [0.1, 0.26, 9.9, 10.4, 10.7], "r²SCAN+rVV10": [0.02, 0.29, 9.6, 10.2, 10.6], "optB88-vdW": [0.12, 0.26, 9.9, 10.4, 10.7], "RPBE": [0.02, 0.23, 10.2, 10.7, 11.0], "bonds_at_the_saddle": "Al–Cl 3.08 Å", "log10_prefactor": 12.7}, {"step": "AlCl* → Al* + Cl*", "times": "7", "rev-vdW-DF2": [-0.34, 0.27, 9.5, 10.0, 10.3], "r²SCAN+rVV10": [-0.29, 0.42, 7.9, 8.7, 9.2], "optB88-vdW": [-0.33, 0.27, 9.5, 10.0, 10.3], "RPBE": [-0.24, 0.37, 8.5, 9.1, 9.6], "bonds_at_the_saddle": "Al–Cl 2.81 Å", "log10_prefactor": 12.4}, {"step": "ZrAl2(s) + Al* → ZrAl3(s)", "times": "7", "reaction_energy_eV": {"rev-vdW-DF2": -0.38, "r²SCAN+rVV10": -0.33, "optB88-vdW": -0.37, "RPBE": -0.32}}]}, {"dose": "H2", "sum": "21/2 H2(g) + 21 Cl* → 21 HCl(g)", "steps": [{"step": "H2(g) → H2*", "times": "21/2", "rev-vdW-DF2": [-0.06, 0.0, 5.8, 5.7, 5.7], "r²SCAN+rVV10": [-0.05, 0.0, 5.8, 5.7, 5.7], "optB88-vdW": [-0.07, 0.0, 5.8, 5.7, 5.7], "RPBE": [0.01, 0.01, 5.8, 5.7, 5.7]}, {"step": "H2* → 2 H*", "times": "21/2", "note": "Its top is the highest of several saddles.", "rev-vdW-DF2": [-0.5, 0.49, 5.4, 6.1, 6.6], "r²SCAN+rVV10": [-0.6, 0.51, 5.2, 6.0, 6.5], "optB88-vdW": [-0.48, 0.59, 4.4, 5.3, 5.9], "RPBE": [-0.38, 0.65, 3.7, 4.7, 5.4], "bonds_at_the_saddle": "H–H 1.08 Å", "log10_prefactor": 10.4}, {"step": "Cl* + H* → HCl*", "times": "21", "rev-vdW-DF2": [1.85, 1.92, -6.4, -2.9, -0.5], "r²SCAN+rVV10": [1.98, 2.08, -8.1, -4.3, -1.7], "optB88-vdW": [1.88, 1.98, -7.1, -3.5, -0.9], "RPBE": [1.66, 1.87, -6.0, -2.6, -0.2], "bonds_at_the_saddle": "Cl–H 1.48 Å", "log10_prefactor": 13.9}, {"step": "HCl* → HCl(g)", "times": "21", "rev-vdW-DF2": [0.26, 0.26, 11.2, 11.6, 11.8], "r²SCAN+rVV10": [0.25, 0.25, 11.3, 11.7, 11.9], "optB88-vdW": [0.29, 0.29, 11.0, 11.4, 11.6], "RPBE": [0.04, 0.04, 13.0, 13.1, 13.1], "log10_prefactor": 13.9}]}]}, "competing_reactions": {"fastest_steps_of_each_reactant_and_ligand": {"ZrF4*": [{"step": "ZrF4* + AlCl2* → AlCl2F* + ZrF3*", "rev-vdW-DF2": [0.46, 0.7, 5.6, 6.9, 7.8], "r²SCAN+rVV10": [0.44, 0.72, 5.4, 6.7, 7.7], "optB88-vdW": [0.45, 0.68, 5.8, 7.1, 8.0], "RPBE": [0.31, 0.68, 5.9, 7.1, 8.0], "bonds_at_the_saddle": "Zr–F 2.63 Å, F–Al 2.08 Å", "log10_prefactor": 13.1}, {"step": "ZrF4* → ZrF3* + F*", "rev-vdW-DF2": [0.73, 1.06, 2.7, 4.7, 6.1], "r²SCAN+rVV10": [0.76, 1.22, 1.0, 3.3, 4.9], "optB88-vdW": [0.75, 1.09, 2.4, 4.4, 5.8], "RPBE": [0.52, 0.83, 5.1, 6.7, 7.8], "bonds_at_the_saddle": "Zr–F 3.35 Å", "log10_prefactor": 14.0}, {"step": "ZrF4* + AlCl3* → AlCl3F* + ZrF3*", "rev-vdW-DF2": [0.91, 1.23, 0.2, 2.5, 4.1], "r²SCAN+rVV10": [0.94, 1.26, -0.2, 2.2, 3.8], "optB88-vdW": [0.92, 1.25, -0.1, 2.3, 3.9], "RPBE": [0.82, 1.21, 0.4, 2.6, 4.2], "bonds_at_the_saddle": "Zr–F 2.94 Å, F–Al 2.07 Å", "log10_prefactor": 13.3}, {"step": "ZrF4* → ZrF4(g)", "rev-vdW-DF2": [2.19, 2.19, -4.8, -0.9, 1.8], "r²SCAN+rVV10": [2.58, 2.58, -9.0, -4.4, -1.2], "optB88-vdW": [2.27, 2.27, -5.7, -1.7, 1.1], "RPBE": [1.07, 1.07, 7.1, 8.9, 10.2], "log10_prefactor": 18.3}], "AlCl3*": [{"step": "AlCl3* → AlCl2* + Cl*", "values": "as above"}, {"step": "ZrF4* + AlCl3* → AlCl3F* + ZrF3*", "values": "as above"}, {"step": "AlCl3* → AlCl3(g)", "rev-vdW-DF2": [2.21, 2.21, -6.4, -2.5, 0.3], "r²SCAN+rVV10": [2.31, 2.31, -7.4, -3.3, -0.4], "optB88-vdW": [2.2, 2.2, -6.2, -2.3, 0.4], "RPBE": [1.38, 1.38, 2.5, 4.9, 6.5], "log10_prefactor": 17.0}], "H2*": [{"step": "H2* → H2(g)", "rev-vdW-DF2": [0.06, 0.06, 11.4, 11.4, 11.3], "r²SCAN+rVV10": [0.05, 0.05, 11.5, 11.4, 11.4], "optB88-vdW": [0.07, 0.07, 11.3, 11.3, 11.2], "RPBE": [-0.01, 0.0, 12.1, 11.9, 11.8], "log10_prefactor": 11.9}, {"step": "H2* → 2 H*", "values": "as above"}, {"step": "H2* + F* → HF* + H*", "note": "Its lowest proposed path had no saddle. Any further barrier is the height of a pose on that path over the lowest one.", "rev-vdW-DF2": [1.38, 1.52, -5.4, -2.5, -0.5], "r²SCAN+rVV10": [1.42, 1.57, -6.0, -3.0, -0.8], "optB88-vdW": [1.49, 1.63, -6.6, -3.5, -1.3], "RPBE": [1.34, 1.53, -5.5, -2.6, -0.5], "log10_prefactor": 10.9}]}, "the_precursor_alone": {"about": "One dose and purge of the precursor on the clean face at 400 °C, in rev-vdW-DF2's simulation.", "gases_given_off_less_taken_up_per_nm2": {"AlF(g)": 2.2, "ZrF4(g)": -0.69, "AlF3(g)": 0.093}, "left_on_each_nm2": {"F*": 0.26}, "one_of_its_routes": "6 ZrAl3(s) + ZrF4(g) → 7 ZrAl2(s) + 4 AlF(g)", "steps": [{"step": "ZrF4(g) → ZrF4*", "values": "as above"}, {"step": "ZrF4* → ZrF3* + F*", "values": "as above"}, {"step": "ZrF3* → ZrF2* + F*", "values": "as above"}, {"step": "ZrF2* → ZrF* + F*", "values": "as above"}, {"step": "ZrF* → Zr* + F*", "values": "as above"}, {"step": "Zr* → Zr(s)", "values": "as above"}, {"step": "ZrAl3(s) → ZrAl2(s) + Al*", "times": "6", "values": "as above"}, {"step": "1/2 Zr(s) + Al* → 1/2 ZrAl2(s)", "times": "2", "reaction_energy_eV": {"rev-vdW-DF2": -0.83, "r²SCAN+rVV10": -0.98, "optB88-vdW": -0.8, "RPBE": -0.8}}, {"step": "Al* + F* → AlF*", "times": "4", "values": "as above"}, {"step": "AlF* → AlF(g)", "times": "4", "values": "as above"}]}, "by_thermodynamics": {"about": "Each reactant's most favourable overall reaction by itself or with the film, whatever its rate, among the calculated solids and this network's gases, by rev-vdW-DF2's free energy at 300 °C.", "ZrF4": {"reaction": "10/3 ZrAl3(s) + ZrF4(g) → 13/3 ZrAl2(s) + 4/3 AlF3(s)", "electronic energy, and free energy at 200, 300 and 400 °C with each gas at 1 bar, in eV": {"rev-vdW-DF2": [-2.76, -1.52, -1.28, -1.04], "r²SCAN+rVV10": [-3.92, -2.67, -2.43, -2.2], "optB88-vdW": [-3.13, -1.89, -1.65, -1.41], "RPBE": [-1.26, -0.02, 0.22, 0.46]}, "agreement": "The functionals disagree on the sign at 300 °C, where they differ by up to 2.65 eV, or 190% of its mean size."}, "AlCl3": {"reaction": "AlCl3(g) → 1/2 [AlCl3]2(g)", "electronic energy, and free energy at 200, 300 and 400 °C with each gas at 1 bar, in eV": {"rev-vdW-DF2": [-0.63, -0.22, -0.14, -0.06], "r²SCAN+rVV10": [-0.72, -0.3, -0.23, -0.15], "optB88-vdW": [-0.65, -0.24, -0.16, -0.08], "RPBE": [-0.46, -0.05, 0.03, 0.11]}, "agreement": "The functionals disagree on the sign at 300 °C, where they differ by up to 0.26 eV, or 186% of its mean size."}, "H2": "none"}, "decomposition_in_the_gas": {"method": "Single points in Gaussian bases in our DFT code, on PBE0-D3(BJ) structures, for the single steps that a search with the learned potential OrbMol-v2 found likeliest. Saddles have transition-state theory's rates, and bonds that break without one a ceiling, from rejoining at every collision. The rates are for 10 Pa of the vapour in 100 Pa of N2, and are forward ones alone, so less is lost where the products rejoin. Surfaces, chains and routes of several steps aren't counted, and can be far faster. Against 5 measured rates of silanes' and aluminium alkyls' eliminations at high pressure, the rates were off by a mean factor of 18.1 in ωB97M-V, 19.8 in PBE0-D3(BJ) and 86.0 in r²SCAN-D4. As free-energy barriers, in ωB97M-V, 8 differences between them of over 0.2 eV (0.68 on average) were 29% off, and 100% had the right sign. So ωB97M-V missed our pass mark (tenfold, with differences under 50% off and 85% right in sign). No transition metal's rate was checked, nor the slowing at low pressure. These rates aren't in the simulation.", "ZrF4": {"fastest_at_400_°C": "ZrF4 → ZrF3 + F", "log10 of a ceiling on the calculated channels' forward rate per second at 200, 300 and 400 °C": {"ωB97M-V": [-54.4, -41.9, -33.3], "PBE0-D3(BJ)": [-52.9, -40.7, -32.3], "r²SCAN-D4": [-54.2, -41.8, -33.2], "ωB97M(2)": [-54.0, -41.6, -33.0], "CCSD(T)": [-54.4, -41.8, -33.2]}, "notes_on_the_results": {"doubts": ["The splitting of Zr2F8 isn't counted as decomposition. In ωB97M-V, 6.75% of the formula units in 10 Pa are single ZrF4 at 100 °C, and 100% at 400 °C. The total lacks their reactions with each other, and the oligomers' own channels."]}}, "AlCl3": {"fastest_at_400_°C": "AlCl3 → AlCl2 + Cl", "log10 of a ceiling on the calculated channels' forward rate per second at 200, 300 and 400 °C": {"ωB97M-V": [-40.4, -30.4, -24.0], "PBE0-D3(BJ)": [-38.6, -28.8, -22.6], "r²SCAN-D4": [-38.8, -29.1, -22.9], "ωB97M(2)": [-39.3, -29.6, -23.4], "CCSD(T)": [-39.3, -29.6, -23.4]}, "notes_on_the_results": {"doubts": ["The splitting of Al2Cl6 isn't counted as decomposition. In ωB97M-V, 0.134% of the formula units in 10 Pa are single AlCl3 at 100 °C, and 99.8% at 400 °C. The total lacks their reactions with each other, and the oligomers' own channels."]}}, "H2": {"fastest_at_400_°C": "H2 → 2 H", "log10 of a ceiling on the calculated channels' forward rate per second at 200, 300 and 400 °C": {"ωB97M-V": [-39.8, -31.6, -25.8], "PBE0-D3(BJ)": [-38.0, -30.1, -24.5], "r²SCAN-D4": [-39.4, -31.3, -25.6], "ωB97M(2)": [-39.8, -31.6, -25.8], "CCSD(T)": [-40.2, -31.9, -26.1]}}}}, "simulated_growth": {"about": "Simulated every 25 °C. Growth is the metal's atoms a nm² in the last cycle, and counts from 0.15. It's unlimited, as in chemical vapour deposition, if it's over 30 or if a dose of the precursor by itself still deposits over a quarter as much after 200 to 1,900 s of it, on the shared steps, which lack any traps or routes that this cycle's add. That deposit may then still be changing, by tenfold or more. What one reactant deposits otherwise is named at about that share, and etching is a net loss of the metal. Such rates assume an endless supply of gas. Self-limited growth needn't be saturated, since the cycle may clear the residues that stop a reactant by itself. A window is where growth is self-limited, the metal's share of the deposit is within 9 at.% of the film's, the precursor doesn't go on depositing with its residues, and no foreign solid is named. One is named only if it's favoured at the end of every dose (in unlimited growth, of the precursor's), among the elements and the incomplete set of compounds, nearly all binary, that were calculated. The face also has to hold over one atom a nm² of each of its foreign elements, even if only in whole ligands, so a solid may be favoured within a window too. Of several, the one that gains most for each of its atoms is named, though another may be more stable. All four functionals put every checked deposition from a halide, a carbonyl or RuO4 too far uphill, by about half of its enthalpy's mean size, so a lack of growth, or etching, may be false even where they agree.", "doubt": "AlF or AlF3 or ZrF3 leaves as fast as its vapour pressure in the model allows at 400 °C in rev-vdW-DF2; 450 to 575 °C in r²SCAN+rVV10; 450 to 475 °C in optB88-vdW. That rate is an upper bound, and the pressure can be several powers of ten off, so any etching, onset or end of growth there is unsure. In rev-vdW-DF2 ZrF4's dose is over 10,000 times its vapour pressure at 50 to 225 °C, so it would probably just condense there. The model doesn't let it, so any growth there may be false. In rev-vdW-DF2 at 325 to 400 °C a dose converts or removes nearly all of the main solid in the one layer within reach, so with a deeper reach it might go on.", "rev-vdW-DF2": {"outcomes": {"50 °C": "no growth of ZrAl3, with solid AlF3 favoured", "75 °C": "no growth of ZrAl3, with solid ZrCl2 favoured", "100 to 150 °C": "no growth of ZrAl3", "175 to 200 °C": "no growth of ZrAl3, with solid ZrCl2 favoured", "225 to 275 °C": "no growth of ZrAl3", "300 °C": "etching", "325 to 650 °C": "etching; a dose converts or removes nearly all of the main solid within reach, so the amounts may depend on that assumed depth"}, "°C": [100, 150, 200, 250, 300, 350, 400], "Zr in a cycle": [0, 0, 0, 0, -0.19, -3.7, -3.8], "Al in a cycle": [-0.0064, -0.021, 0, -0.0055, -0.58, -11, -11], "Zr from the precursor alone": [0, 0, 0, 0, 0, 0, 0], "where_the_film_loses_almost_only_Al,_which_can't_last": "100 to 150 °C", "at_275_°C_where_the_cycles_give_no_growth": {"left_on_each_nm2": {"Cl*": 2.6, "F*": 0.12}}}, "r²SCAN+rVV10": {"outcomes": {"50 to 175 °C": "no growth of ZrAl3, with solid AlF3 favoured", "200 °C": "no growth of ZrAl3, with solid ZrCl2 favoured", "225 to 400 °C": "no growth of ZrAl3", "425 to 450 °C": "etching", "475 to 650 °C": "etching; a dose converts or removes nearly all of the main solid within reach, so the amounts may depend on that assumed depth"}, "°C": [100, 150, 200, 250, 300, 350, 400], "Zr in a cycle": [0, 0, 0, 0, 0, 0, -0.049], "Al in a cycle": [0, 0, 0.0052, 0, 0, 0, -0.15], "Zr from the precursor alone": [0, 0, 0, 0, 0, 0, 0], "still_changing_in_the_last_cycle": "200 °C", "where_the_film_loses_almost_only_Al,_which_can't_last": "175 °C", "at_400_°C_where_the_cycles_give_no_growth": {"left_on_each_nm2": {"Cl*": 1.7, "Al*": 0.087}}}, "optB88-vdW": {"outcomes": {"50 °C": "no growth of ZrAl3, with solid AlF3 favoured", "75 to 225 °C": "no growth of ZrAl3, with solid ZrCl2 favoured", "250 to 275 °C": "no growth of ZrAl3", "300 to 650 °C": "etching; a dose converts or removes nearly all of the main solid within reach, so the amounts may depend on that assumed depth"}, "°C": [100, 150, 200, 250, 300, 350, 400], "Zr in a cycle": [0, 0, 0, -0.011, -0.86, -3.8, -3.8], "Al in a cycle": [-0.02, -0.039, 0, -0.034, -2.6, -11, -11], "Zr from the precursor alone": [0, 0, 0, 0, 0, 0, 0], "still_changing_in_the_last_cycle": "100 °C", "where_the_film_loses_almost_only_Al,_which_can't_last": "75 and 125 to 150 °C", "at_275_°C_where_the_cycles_give_no_growth": {"left_on_each_nm2": {"Cl*": 2.4, "F*": 0.098, "ZrCl4*": 0.079}}}, "RPBE": {"outcomes": {"50 to 225 °C": "no growth of ZrAl3", "250 to 275 °C": "etching", "300 to 650 °C": "etching; a dose converts or removes nearly all of the main solid within reach, so the amounts may depend on that assumed depth"}, "°C": [100, 150, 200, 250, 300, 350, 400], "Zr in a cycle": [0, 0, -0.0086, -0.3, -3.8, -3.8, -3.8], "Al in a cycle": [0, -0.0078, -0.029, -0.9, -11, -11, -11], "Zr from the precursor alone": [0, 0, 0, 0, 0, 0, -0.0086], "still_changing_in_the_last_cycle": "200 °C", "where_the_film_loses_almost_only_Al,_which_can't_last": "50 and 125 to 175 °C", "at_225_°C_where_the_cycles_give_no_growth": {"left_on_each_nm2": {"Cl*": 1.2}}}, "rev-vdW-DF2, if every adsorbate crowds every other": {"50 to 275 °C": "no growth of ZrAl3", "300 °C": "etching", "325 to 650 °C": "etching; a dose converts or removes nearly all of the main solid within reach, so the amounts may depend on that assumed depth"}, "rev-vdW-DF2, if a metal atom can join or leave the film with one halogen, as at a kink": {"50 to 125 °C": "no growth of ZrAl3, with solid AlF3 favoured", "150 to 225 °C": "no growth of ZrAl3", "250 °C": "etching", "275 to 650 °C": "etching; a dose converts or removes nearly all of the main solid within reach, so the amounts may depend on that assumed depth"}}, "one_simulated_cycle": {"about": "Cycle 5 of rev-vdW-DF2's simulation at 400 °C, on each nm². Only the largest amounts are given.", "doses": [{"dose": "ZrF4", "gases_given_off_less_taken_up": {"AlF(g)": 1.7, "AlCl3(g)": 0.82, "ZrF4(g)": -0.66, "ZrCl4(g)": 0.31, "AlCl2F(g)": 0.22, "AlClF2(g)": 0.16, "AlCl(g)": 0.12}, "left_after_its_purge": {"Cl*": 0.95, "F*": 0.18}, "change_in_solids": {"ZrAl3(s)": -3.6, "ZrAl2(s)": 3.5, "Zr2Al3(s)": 0.17}}, {"dose": "AlCl3", "gases_given_off_less_taken_up": {"AlCl(g)": 23, "AlCl3(g)": -15, "ZrCl4(g)": 4.1, "AlCl2F(g)": 0.18, "[AlCl3]2(g)": -0.17}, "left_after_its_purge": {"Cl*": 6.3}, "change_in_solids": {"ZrAl2(s)": -3.5, "Zr2Al3(s)": -0.17, "ZrAl3(s)": -0.17}}, {"dose": "H2", "gases_given_off_less_taken_up": {"HCl(g)": 0.95, "H2(g)": -0.48}, "left_after_its_purge": {"Cl*": 5.4}, "change_in_solids": {}}]}, "simulated_window_up_to_400_°C": {"rev-vdW-DF2": "none", "r²SCAN+rVV10": "none", "optB88-vdW": "none", "RPBE": "none", "agreement": "No functional has one.", "rev-vdW-DF2, if every adsorbate crowds every other": "none", "rev-vdW-DF2, if a metal atom can join or leave the film with one halogen, as at a kink": "none"}}